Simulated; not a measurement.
{"formula": "Ag5SbS4", "space_group": "Cmc2_1", "property": "relaxed structure and ground state", "method": {"name": "PBE0", "program": "dft", "in_general": "The crystal is relaxed with density functional theory in a plane-wave PAW code, using PBE0, a hybrid functional with a quarter of exact exchange, with spin. DFT starts from a learned potential's guess (PET-MAD or PET-OMat) where that lies near the starting structure, and from the starting structure too where the guess goes far. A few collinear magnetic orders are tried wherever a moment survives, and the relaxation keeps the starting symmetry unless such an order lowers it. All this is at 0 K, for perfectly ordered crystals, without zero-point energy, spin–orbit coupling, a Hubbard U or long-range dispersion forces. Here r²SCAN relaxes each crystal first and searches its magnetic orders. PBE0 then relaxes it again on a coarser k-mesh, and its energy is corrected to the usual mesh by the change that r²SCAN shows between the two. In HSE06, where we tested it, that leaves an error of about 2 meV per atom in an insulator, and up to 20 in a metal. Where both functionals give a crystal no moments and a gap of over 0.15 eV, and r²SCAN shows that the coarser mesh displaces its structure, that is corrected in the same way.", "caveats": ["Here k is in the reciprocal axes of the conventional cell. PBE0 is meant for wide gaps. In our tests, those that it put under 5 eV were 0.5 eV too wide on average, though ZnO's and AgCl's were a little too narrow."]}, "structure": {"cell": {"a": 7.77, "b": 12.522, "c": 8.988}, "sites": [["Ag", "4a", 0, 0.1399, 0], ["Ag", "8b", 0.1946, 0.0671, 0.3532], ["Ag", "8b", 0.1907, 0.3821, 0.166], ["Sb", "4a", 0, 0.3302, 0.5597], ["S", "4a", 0, 0.0187, 0.6635], ["S", "4a", 0, 0.4817, 0.977], ["S", "8b", 0.2313, 0.2705, 0.3983]], "relaxed_in": "PBE0", "starting_structure": "a measured one from the Crystallography Open Database", "before_relaxation": {"space_group": "Cmc2_1", "cell": {"a": 7.833, "b": 12.458, "c": 8.527}, "sites": [["Ag", "4a", 0, 0.1451, 0], ["Ag", "8b", 0.1861, 0.0648, 0.3393], ["Ag", "8b", 0.1856, 0.3769, 0.1554], ["Sb", "4a", 0, 0.3309, 0.5687], ["S", "4a", 0, 0.0276, 0.6461], ["S", "4a", 0, 0.4858, 0.964], ["S", "8b", 0.2294, 0.267, 0.4008]]}}, "values": {"volume_Å3_per_atom": 21.86, "density_g_per_cm3": 6.0, "formation_energy_eV_per_atom": -0.195, "band_gap_eV": 2.21, "least_direct_gap_eV": 2.25, "magnetic_order": "none"}, "measured": ["Measured at an unlisted temperature: a = 7.833 Å, b = 12.458 Å and c = 8.527 Å (Leitl et al., Mineralogical Magazine, 2009; COD 9013429). The relaxed volume is 5.1% larger. In the measured cell, the relaxed fractional coordinates put every atom within 0.15 Å of its measured place."], "notes_on_the_results": {"notes": ["Relaxed Ag₅SbS₄: space group Cmc2_1, 20 atoms in the primitive cell, 21.86 Å³ per atom, 6.00 g/cm³", "Neighbours: Ag1 has 4 S (1 at 2.47, 2 at 2.54 and 1 at 3.38 Å) and 2 Ag at 3.28 Å [AgS₃ trigonal plane]. Ag2 and Ag3 have 4 S (3 at 2.52 to 2.71 and 1 at 3.13 to 3.23 Å) and 3 Ag at 2.96 to 3.02 Å [AgS₄, with angles of 84 to 152°; more S from 3.59 Å]. Sb has 3 S (2 at 2.43 and 1 at 2.47 Å) [SbS₃ trigonal pyramid]. S1 has 8 Ag (5 at 2.47 to 2.71 and 3 at 3.23 to 3.38 Å). S2 has 1 Sb at 2.47 Å and 4 Ag (2 at 2.58 and 2 at 2.69 Å). S3 has 1 Sb at 2.43 Å and 4 Ag (3 at 2.53 to 2.59 and 1 at 3.13 Å). The shortest Ag–Sb distance is 3.71 Å.", "Formation energy: −0.195 eV per atom, from fcc Ag (space group Fm-3m), rhombohedral Sb (space group R-3m) and orthorhombic S₈ (space group Fddd).", "Magnetism: no moments.", "r²SCAN had relaxed the crystal to 21.25 Å³ per atom.", "Band gap (PBE0): 2.21 eV, indirect, from a point near k = (0, 0.33, 0) to Γ. At their nearest, the two edges' k-points lie 0.17 Å⁻¹ apart. The least direct gap is 2.25 eV, at Γ. On this structure r²SCAN's gap is 0.99 eV, and its least direct gap is 1.04 eV. Here k is in the reciprocal axes of the conventional cell. PBE0 is meant for wide gaps. In our tests, those that it put under 5 eV were 0.5 eV too wide on average, though ZnO's and AgCl's were a little too narrow."]}, "run_times": {"this_calculation": ["r²SCAN single point, 3 runs (20 atoms): from 22 s (3×3×3 k-mesh) to 47 s (96 k-points) on 4 vCPUs, summing to 98 s.", "r²SCAN single point (20 atoms, 128 k-points): 17 s on 16 vCPUs (AMD EPYC).", "r²SCAN relaxation (20 atoms, 3×3×3 k-mesh, 7 steps): 16 s on 16 vCPUs (AMD EPYC).", "PBE0 relaxation (20 atoms, 3×3×3 k-mesh, 6 steps): 3.2 min on 16 vCPUs (AMD EPYC).", "r²SCAN single point with band energies (20 atoms, 3×3×3 k-mesh, bands at 55 k-points): 22 s on 16 vCPUs (AMD EPYC).", "r²SCAN single point with band energies (20 atoms, 3×3×3 k-mesh, bands at 11 k-points): 43 s on 4 vCPUs (Intel Xeon).", "PBE0 single point with band energies (20 atoms, 45 k-points, bands at 1 k-point): 2.3 min on 16 vCPUs (AMD EPYC).", "Together these used 1.9 vCPU-hours."]}}